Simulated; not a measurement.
{"formula": "Ba2Pd3Ga", "space_group": "Cmcm", "property": "electric field gradients and quadrupole couplings", "method": {"name": "r²SCAN", "program": "our DFT code", "known_error": "In our tests on 74 crystals, 83 quadrupole couplings of various elements lay typically 10% from the measured ones, and within 25% four times in five, though small ones can be far off."}, "notes": ["The gradients are for atoms at rest. Vzz is the tensor's principal value of largest size. A coupling is the size of eQVzz/h, for the isotope's tabulated quadrupole moment Q (Stone, IAEA, INDC(NDS)-0833, 2021). A site's number counts its element's sites in the structure's order."], "caution": "Some of these results are doubtful; see the notes after them.", "structure": {"cell": {"a": 13.146, "b": 8.936, "c": 5.368}, "sites": [["Ba", "8g", 0.1496, 0.1832, 0.25], ["Pd", "4c", 0, 0.913, 0.25], ["Pd", "8e", 0.365, 0, 0], ["Ga", "4c", 0, 0.6354, 0.25]], "relaxed_in": "r²SCAN", "starting_structure": "a calculated one from the Alexandria database"}, "values": {"sites": {"Ba": {"Vzz_1e21_V_per_m2": -5.64, "asymmetry": 0.17, "isotope": "137Ba", "quadrupole_coupling_size_MHz": 32.2, "highest_NQR_line_MHz": 16.2}, "Pd1": {"Vzz_1e21_V_per_m2": 6.04, "asymmetry": 0.3, "isotope": "105Pd", "quadrupole_coupling_size_MHz": 96.4, "highest_NQR_line_MHz": 28.5}, "Pd2": {"Vzz_1e21_V_per_m2": -15.5, "asymmetry": 0.47, "isotope": "105Pd", "quadrupole_coupling_size_MHz": 248, "highest_NQR_line_MHz": 71.5}, "Ga": {"Vzz_1e21_V_per_m2": 7.22, "asymmetry": 0.31, "Vzz_axis": "along c", "isotope": "69Ga", "quadrupole_coupling_size_MHz": 29.9, "highest_NQR_line_MHz": 15.2}}}, "ground_state": {"method": "r²SCAN", "program": "our DFT code", "energy_above_hull_meV_per_atom": 83, "magnetic_order": "none"}, "notes_on_the_results": {"notes": ["By Löwdin's projections, Ga's p orbital along the axis of Vzz holds 0.55 electrons, and the two across it 0.76 each on average. These counts move charge from anions to cations, so they compare only between sites with like neighbours, and to about 0.03 electron. In our tests such counts followed large changes of a gradient, but not always those of about 10%.", "The gradient at Pd1 and Pd2 is what is left of large parts that cancel. In our repeats of gradients over 0.3 × 10²¹ V/m² that passed our other checks, our DFT code's and VASP's sizes differed by over a quarter at 3 of 36 sites of Pd and 12 of 55 of Pt.", "At Ba, Pd1 and Pd2, a coarser mesh of k-points may change the gradient by up to a quarter, or by 0.04 × 10²¹ V/m² where it is small."]}, "run_times": {"this_property": ["Our DFT code, r²SCAN single point with electric field gradients, 2 runs (12 atoms): 7 s (288 k-points) and 18 s (588 k-points) on 16 vCPUs (AMD EPYC).", "Our DFT code, r²SCAN single point (12 atoms, 288 k-points): 14 s on 16 vCPUs (AMD EPYC).", "Together these used 10 vCPU-minutes."]}}